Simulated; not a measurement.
{"material": "amorphous Si₇₁Al₂₉ oxide", "family": "silicate glasses and oxynitrides", "design": {"base": "Si", "second": "Al", "second_percent": 29, "third": null, "third_percent": 0, "fourth": null, "fourth_percent": 0, "nitrogen": 0}, "nominal_atomic_percent": {"Al": 10.16, "O": 64.97, "Si": 24.87}, "method": "The learned potential PET-MAD-S 1.6 cooled 6 melts of about 99 atoms (starting temperature 4100 to 4500 K) at 90 to 99 K/ps, with its pressure corrected to DFT's, to 45% of their starting temperature, and then to 300 K in a few ps. r²SCAN+rVV10 then relaxed each glass's atoms and volume at 0 K. Springs kept the hot anions from pairing. So fast a quench leaves more disorder than a real glass has, and the composition may really crystallise or unmix. VASP then calculated the cells in r²SCAN+rVV10 at one k-point, without spin. A cell counts as relaxed if no force is over 0.15 eV/Å. A learned potential proposes how the ions follow a strain or a field, and directions in which it slides are pinned. That can leave one cell's modulus a fifth too high. The moduli are Voigt's averages, an upper bound. Neighbours are counted within 1.32 times the cation's usual distance to its three nearest anions, and their means are over the cations. The mean bond length averages each kind of bond's median. The formation energy is from the elements' crystals and molecules, whose runs had their own cutoff and k-meshes, with no correction. The electrons' responses are plain r²SCAN's. The spectrum is of independent electrons on a finer mesh, with the empty bands raised by HSE06's shift. Tauc's line is fitted where α is 30,000 to 200,000 per cm, and no gap is given where it ends well below the cells' lowest transitions. The index is at 633 nm, from ε∞ in a finite field, with that spectrum's dispersion.", "check_against_measurements": {"summary": "Against measurements on dense films and bulk glasses of oxides and oxynitrides, this method's mean error, and its root-mean-square error in a change, were: density 1% low and 5% (45 cases); Young's modulus 18% low and 21% (29 cases); index 1% high and 3% (34 cases); dielectric constant κ 3% low and 37% (76 cases); Tauc gap 13% low and 23% (31 cases, and 1 with no value). Over amorphous materials of all sorts, they were 1% high and 2% for 50 bond lengths, and 1% high and 13% for 53 coordination numbers. No formation energy or thermal conductivity was compared.", "properties": {"density": {"bar": "met", "least_change_taken_as_resolved": "12%"}, "Young's modulus": {"bar": "missed, with an error in a change of 21% (23% among films), against a bar of 11% and 64% for predicting no change", "least_change_taken_as_resolved": "26%"}, "refractive index": {"bar": "missed, with an error in a change of 4.1% among films, against a bar of 3.5% and 19% for predicting no change", "least_change_taken_as_resolved": "7%"}, "dielectric constant κ": {"bar": "missed, with an error in a change of 37% (45% among films), against a bar of 15% and 90% for predicting no change", "least_change_taken_as_resolved": "57%"}, "Tauc gap": {"bar": "missed, with an error in a change of 23%, against a bar of 9% and 39% for predicting no change", "least_change_taken_as_resolved": "26%"}, "mean bond length": {"bar": "missed, with an error in a change of 2.7% among films, against a bar of 2% and 22% for predicting no change", "least_change_taken_as_resolved": "4%"}, "mean coordination number": {"bar": "missed, with an error in a change of 13% (15% among films), against a bar of 10% and 69% for predicting no change", "least_change_taken_as_resolved": "17%"}}}, "density_g_per_cm3": {"mean": 2.374, "standard_error": 0.032, "cells": 6}, "youngs_modulus_gpa": {"mean": 74.148, "standard_error": 3.344, "cells": 6}, "refractive_index": {"mean": 1.508, "standard_error": 0.009, "cells": 4}, "static_dielectric_constant": {"mean": 4.61, "standard_error": 0.155, "cells": 4}, "tauc_gap_ev": {"mean": 6.756, "standard_error": 0.05, "cells": 4}, "mean_coordination": {"mean": 4.053, "standard_error": 0.019, "cells": 6}, "mean_bond_length_angstrom": {"mean": 1.662, "standard_error": 0.003, "cells": 6}, "formation_energy_ev_per_atom": {"mean": -2.999, "standard_error": 0.003, "cells": 6}, "reuss_lower_bound_on_youngs_modulus_gpa": 65.627, "neighbours": {"Al": {"O": {"number": 4.183, "median_distance_angstrom": 1.762}}, "O": {"Al": {"number": 0.65, "median_distance_angstrom": 1.762}, "Si": {"number": 1.534, "median_distance_angstrom": 1.62}}, "Si": {"O": {"number": 4.0, "median_distance_angstrom": 1.62}}}, "spectrum": {"note": "Near and below the gap it includes the defect states that so fast a quench leaves.", "photon_energy_ev": [5.8, 6.3, 6.8, 7.3, 7.8, 8.3, 8.8, 9.3, 9.8], "epsilon_2": [0.0, 0.004, 0.027, 0.076, 0.147, 0.291, 0.444, 0.621, 0.868]}, "notes_on_the_results": {"remarks": ["HSE06's highest filled and lowest empty levels at Γ, which may be a defect's, lie 5.88, 5.99, 6.08, 6.25 eV apart in the cells. It puts the six levels on each side of the gap 1.15 eV further apart, on average, than r²SCAN does.", "Tauc's line is fitted to the cells' mean r²SCAN spectrum of independent electrons, raised by that much, where α is 30,000 to 200,000 cm⁻¹. α first reaches 10,000 cm⁻¹ at 7.10 eV and 100,000 cm⁻¹ at 8.75 eV.", "The cells' own indices are 1.513, 1.495, 1.495, 1.531, and those cells' mean density is 2.391 g/cm³."]}, "run_times": ["melt and quench on the learned potential PET-MAD-S 1.6, 3 runs (100 atoms): 3,756 to 4,648 s each on 4 vCPUs (Intel Xeon).", "r²SCAN+rVV10 relaxation in VASP, 6 runs (97 to 100 atoms): 275 to 786 s each on 16 vCPUs (AMD EPYC, Intel Xeon).", "r²SCAN response to a field in VASP, 4 runs (97 to 100 atoms): 789 to 2,468 s each on 16 vCPUs (AMD EPYC, Intel Xeon).", "r²SCAN response to a field in VASP (again, by damped steps, as the Born charges had missed their sum rule) (100 atoms): 1,087 s on 16 vCPUs (Intel Xeon).", "r²SCAN+rVV10 force constants in VASP, 4 runs (97 to 100 atoms): 350 to 526 s each on 16 vCPUs (AMD EPYC, Intel Xeon).", "r²SCAN+rVV10 elastic constants in VASP, 6 runs (97 to 100 atoms): 582 to 709 s each on 16 vCPUs (AMD EPYC, Intel Xeon).", "HSE06 levels in VASP, 4 runs (97 to 100 atoms): 104 to 177 s each on 16 vCPUs (AMD EPYC, Intel Xeon).", "r²SCAN optical spectrum in VASP, 4 runs (97 to 100 atoms): 331 to 830 s each on 16 vCPUs (AMD EPYC, Intel Xeon).", "melt and quench on the learned potential PET-MAD-S 1.6 (with VASP's single points, to correct its pressure), 3 runs (97 to 100 atoms): 5,642 to 8,806 s each on 4 vCPUs (AMD EPYC)."]}